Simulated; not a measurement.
{"conductor": "W (bcc)", "boundary": "Σ37 (743)[-111] symmetric tilt boundary", "disorientation_deg": 50.6, "series": ["The resistance of grain boundaries in W (bcc): symmetric tilt about [-111]", "The resistance of the Σ37 (743)[-111] symmetric tilt boundary in cubic conductors"], "method": "Landauer transmission at zero bias between two semi-infinite perfect crystals, from plane-wave PAW DFT in our DFT code, in r²SCAN, PBEsol, LAK (the meta-GGA of Lebeda, Aschebrock and Kümmel) and PBEsol+SOC (with spin–orbit coupling), all on one structure. The junction's potential comes from a slab of 149 atoms, with about 15 Å or more of each crystal, k-points that span 38 Å or more, a Gaussian smearing of 0.1 eV and no search for lower electronic states. Each crystal's potential comes from a bulk run of its own. The plane waves fade out smoothly around 330 eV in r²SCAN, 330 eV in PBEsol, 570 eV in LAK and 330 eV in PBEsol+SOC. The conductance per area, G, is averaged over the electrons' energies at 300 K, with the atoms at rest, and is summed over 918 inequivalent k-points in r²SCAN, which the program refined. With G₁ and G₂ the perfect crystals' ballistic conductances, the specific resistance is 1/G − (1/G₁ + 1/G₂)/2, a formula that takes the arriving electrons' directions to be randomised. 1 fΩ m² is 10⁻¹⁵ Ω m². In r²SCAN, PBEsol, LAK and PBEsol+SOC we left out the program's second self-consistent run, at 300 K and on refined k-points.", "structure_found_by": "The clean boundary is flat, ordered and at 0 K. 1,334 trials on interatomic potentials, ranked by the learned potential PET-MAD, proposed its forms. r²SCAN relaxed the best in a periodic bicrystal, whose boundaries are about 13 Å apart, and this is the lowest that ended soundly, or the simplest that ties with it. It was then set between two perfect crystals at r²SCAN's lattice, which were held at the offset of that bicrystal's grains, and r²SCAN relaxed the 25 Å between them again, in a slab with about 7 Å or more of each.", "tests": "On 15 ordered grain boundaries in 11 conductors, 25 Å of each crystal in the slab changed the resistance by at most 0.5%. Relaxing a region about 10 Å thicker around each of those boundaries changed its resistance by at most 2%. As a second code, SIESTA with TBtrans repeated 200 of our smaller ordered boundaries in PBEsol, on the same structures and by the same formula. Of those, 95 had a guest, and 183 were drawn at random. It gave no result on 2 more. Our DFT code's whole resistance differed from SIESTA's by a median 1.3%, and by at most 20%.", "lab_check": "This method missed its lab check. As a share of what measured polycrystals show for each boundary crossed, which is itself uncertain by up to twofold, the median resistance of clean coincidence boundaries was about 90% in Al, 20% in Cu and 20% in Ni. Against less certain measurements it was about 50% in Au and 80% in Mo. Aluminium's coherent twin resisted 9 times as much as in its one measurement, in each of two programs. Earlier studies by this method missed too, as real boundaries in bulk metals resisted more than the calculated ones.", "doubts": ["Some of these results are doubtful; see the notes after them."], "results": {"r²SCAN": {"specific_resistance_fOhm_m2": 1.18, "conductance_per_fOhm_m2": 0.42, "perfect_crystal's_ballistic_conductance_per_fOhm_m2": 0.835, "percent_of_channels_reflected": 49.7, "program's_estimate_of_the_k_sum's_error_in_the_conductance_percent": 0.7}, "PBEsol": {"specific_resistance_fOhm_m2": 1.11, "conductance_per_fOhm_m2": 0.4553, "perfect_crystal's_ballistic_conductance_per_fOhm_m2": 0.92, "percent_of_channels_reflected": 50.5, "program's_estimate_of_the_k_sum's_error_in_the_conductance_percent": 0.6}, "LAK": {"specific_resistance_fOhm_m2": 1.36, "conductance_per_fOhm_m2": 0.3668, "perfect_crystal's_ballistic_conductance_per_fOhm_m2": 0.729, "percent_of_channels_reflected": 49.7, "program's_estimate_of_the_k_sum's_error_in_the_conductance_percent": 0.7}, "PBEsol+SOC": {"specific_resistance_fOhm_m2": 1.31, "conductance_per_fOhm_m2": 0.3862, "perfect_crystal's_ballistic_conductance_per_fOhm_m2": 0.78, "percent_of_channels_reflected": 50.5, "program's_estimate_of_the_k_sum's_error_in_the_conductance_percent": 0.8}}, "range_across_methods_as_percent_of_their_mean": 19.8, "resistivity_that_one_such_boundary_across_a_line_every_10_nm_would_add_uOhm_cm": {"r²SCAN": 11.8, "PBEsol": 11.1, "LAK": 13.6, "PBEsol+SOC": 13.1}, "copper_calculated_likewise": {"boundary": "Σ5 (210)[001] symmetric tilt boundary", "specific_resistance_fOhm_m2": {"r²SCAN": 0.142, "PBEsol": 0.14, "LAK": 0.146}, "this_boundary's_over_that": {"r²SCAN": 8.3, "PBEsol": 7.9, "LAK": 9.3}}, "the_boundary": {"about": "In r²SCAN, for the clean boundary in the periodic bicrystal. A bond joins atoms within 3.83 Å. An atom is disturbed if its neighbours lie, as a root mean square, over a tenth of the shortest bond from their places in either grain. The grains are distorted even in their middles, so the bicrystal's two boundaries interact. ", "lattice_constants_A": [3.169, 3.169, 3.169], "energy_J_m2": 2.047, "excess_volume_A3_per_A2": 0.18, "repeat's_area_A2": 43.2, "the_boundary's_plane_is": "no mirror or glide plane", "disturbed_atoms_per_nm2": 27.8, "net_bonds_missing_per_nm2": 6.9, "shortest_distances_A": {"bicrystal": {"W–W": 2.54}, "bulk": {"W–W": 2.74}}}, "its_electrons": {"method": "r²SCAN", "percent_reflected_at_0.15_eV_below_the_Fermi_level_at_it_and_0.15_eV_above": [49, 50, 52], "least_and_most_Bader_charge_e": {"between_the_crystals": {"W": [-0.1, 0.05]}, "in_the_lower_crystal": {"W": 0.01}}}, "structure": {"repeat_in_the_plane_A": [[2.7444, 0.0, 0.0], [-0.9148, 15.739, 0.0]], "lower_crystal": {"fills_the_heights_below_A": 0.689, "vectors_A": [[2.7444, 0.0, 0.0], [-0.9148, 15.739, 0.0], [0.0, -4.4665, 0.3684]], "atoms_A": [["W", -0.504, 12.453, 6.398]]}, "atoms_between_A": [["W", 1.33, 0.743, 0.868], ["W", 0.415, 12.026, 1.253], ["W", 0.409, 7.574, 1.603], ["W", 0.409, 3.086, 1.954], ["W", -0.505, 14.351, 2.355], ["W", -0.506, 9.912, 2.726], ["W", 2.238, 5.447, 3.054], ["W", 2.237, 0.943, 3.429], ["W", 1.323, 12.238, 3.855], ["W", 1.326, 7.803, 4.181], ["W", 1.322, 3.301, 4.492], ["W", 0.407, 14.549, 4.958], ["W", 0.412, 10.141, 5.337], ["W", 0.411, 5.675, 5.607], ["W", 0.401, 1.143, 5.972], ["W", -0.5, 12.447, 6.49], ["W", 2.243, 8.032, 6.771], ["W", 2.233, 3.524, 7.008], ["W", 1.327, 14.736, 7.591], ["W", 1.335, 10.356, 7.971], ["W", 1.327, 5.902, 8.151], ["W", 1.3, 1.35, 8.464], ["W", 0.438, 12.652, 9.166], ["W", 0.425, 8.225, 9.362], ["W", 0.4, 3.745, 9.485], ["W", -0.456, 14.925, 10.292], ["W", -0.482, 10.534, 10.629], ["W", 2.234, 6.055, 10.7], ["W", 2.183, 1.575, 10.856], ["W", 1.416, 12.828, 11.915], ["W", 1.343, 8.323, 11.944], ["W", 1.285, 3.861, 11.963], ["W", 0.452, 1.554, 13.173], ["W", 0.427, 6.071, 13.295], ["W", 0.463, 10.557, 13.336], ["W", 0.544, 14.831, 13.698], ["W", 1.47, 3.715, 14.58], ["W", 1.427, 8.216, 14.695], ["W", 1.44, 12.617, 14.885], ["W", 2.322, 1.313, 15.574], ["W", 2.342, 5.879, 15.887], ["W", -0.412, 10.335, 16.067], ["W", -0.405, 14.709, 16.44], ["W", 0.533, 3.499, 17.039], ["W", 0.518, 8.007, 17.272], ["W", 0.51, 12.422, 17.554], ["W", 1.426, 1.121, 18.06], ["W", 1.434, 5.653, 18.43], ["W", 1.423, 10.116, 18.697], ["W", 1.423, 14.528, 19.073], ["W", 2.344, 3.28, 19.546], ["W", -0.402, 7.781, 19.851], ["W", -0.408, 12.219, 20.174], ["W", 0.51, 0.921, 20.604], ["W", 0.513, 5.428, 20.983], ["W", 0.507, 9.895, 21.304], ["W", 0.504, 14.332, 21.676], ["W", 1.427, 3.068, 22.089], ["W", 1.421, 7.554, 22.435], ["W", 1.417, 12.006, 22.781], ["W", 2.333, 0.722, 23.173], ["W", 2.336, 5.202, 23.547], ["W", -0.41, 9.673, 23.898], ["W", -0.412, 14.127, 24.266], ["W", 0.504, 2.858, 24.648], ["W", 0.51, 7.333, 25.005], ["W", 0.509, 11.793, 25.366]], "upper_crystal": {"fills_the_heights_above_A": 25.555, "vectors_A": [[-2.7444, 0.0, 0.0], [0.9148, -15.739, 0.0], [0.0, 4.4665, 0.3684]], "atoms_A": [["W", 2.333, 3.286, 19.477]]}}, "notes_on_the_results": {"doubts": ["The bicrystal in which it was searched was distorted even in its grains' middles, so thicker grains may have another form.", "In the transmission's longer slab r²SCAN leaves a force of 0.11 eV/Å on a relaxed atom."]}, "run_times": ["r²SCAN relaxation between two leads, in our DFT code (105 atoms): 26 s on one H100.", "r²SCAN transmission in our DFT code (149 atoms): 298 s on one H100.", "PBEsol transmission in our DFT code (149 atoms): 262 s on one H100.", "LAK transmission in our DFT code (149 atoms): 309 s on one H100.", "PBEsol+SOC transmission in our DFT code (149 atoms): 1,643 s on one H100."]}